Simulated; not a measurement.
{"formula": "Cd2OSe", "space_group": "I-42d", "property": "effective masses", "method": {"name": "r²SCAN without spin–orbit coupling or phonons, as the bare bands' conductivity masses, averaged over each edge's carriers at 300 K", "program": "The DFT code and BoltzTraP2 26.3.1"}, "notes": ["A carrier's mass is the harmonic mean over directions.", "The distance to the next band is the least at one k-point, among the states within 0.1 eV of the edge.", "The remaining notes are on the crystal's structure and ground state.", "The gap of an oxide of Zn, Cd, In or tetravalent Sn in r²SCAN is often half the real one."], "caution": "Some of these results are doubtful; see the notes after them.", "structure": {"cell": {"a": 5.609, "c": 10.962}, "sites": [["Cd", "8d", 0.1815, 0.25, 0.125], ["O", "4a", 0, 0, 0], ["Se", "4b", 0, 0, 0.5]], "relaxed_in": "r²SCAN", "starting_structure": "a calculated one from the Alexandria database"}, "values": {"electron_mass_mₑ": 0.075, "electron_masses_by_direction_mₑ": {"in the ab plane": 0.089, "along c": 0.058}, "electron_density_of_states_mass_mₑ": 0.069, "effective_density_of_conduction_states_at_300_K_per_cm3": 4.5e+17, "conduction_bottom_at": "Γ", "distance_to_the_next_conduction_band_eV": 3.35, "hole_mass_mₑ": 1.0, "hole_masses_by_direction_mₑ": {"in the ab plane": 2.9, "along c": 0.44}, "hole_density_of_states_mass_mₑ": 1.9, "effective_density_of_valence_states_at_300_K_per_cm3": 6.5e+19, "valence_top_at": "Γ", "distance_to_the_next_valence_band_eV": 0.19}, "ground_state": {"method": "r²SCAN", "program": "dft", "energy_above_hull_meV_per_atom": 84, "magnetic_order": "none"}, "notes_on_the_results": {"notes": ["The gap of these bands, 0.29 eV, is well under HSE06's with spin–orbit coupling, 0.81, so a light band's mass is probably too light."], "on_the_method": {"known_error": "These bands' gap is far from HSE06's, which our tests don't cover, and a light band's mass can then be off by a factor of two or more."}}, "run_times": {"this_property": ["r²SCAN single point with band energies, 3 runs (8 atoms, 147 k-points): from 13 s (bands at 38 k-points) to 28 s (bands at 130 k-points) on 4 vCPUs (AMD EPYC), summing to 58 s.", "r²SCAN single point with band energies, 3 runs (8 atoms, 147 k-points): from 12 s (bands at 158 k-points) to 21 s (bands at 320 k-points) on 16 vCPUs (AMD EPYC), summing to 52 s.", "BoltzTraP2, band interpolation and Boltzmann transport (8 atoms, 4 bands, 370 irreducible k-points): 11 s on 4 vCPUs (Intel Xeon).", "Together these used 18 vCPU-minutes."]}}